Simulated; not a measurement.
{"formula": "GaVO3", "space_group": "Cmcm", "property": "relaxed structure and formation energy", "method": {"name": "r²SCAN+U (U = 1 eV on V)", "program": "dft", "known_error": "On oxides and halides with a U in our tests, it missed measured formation enthalpies by 0.03 eV per atom and volumes by 1% on average. Its competing phases and elements may have used any of our builds. Put on one zero, their energies agreed within 0.13 meV per atom in nine of ten, but about one magnetic run in fifty ended in another state."}, "notes": ["A learned potential took the relaxation's first steps, and DFT finished it. No distortion of lower symmetry was looked for, except any that an order of spins or orbitals brings, so the crystal may be unstable against one.", "The hull is built from a list of measured and predicted phases of these elements, in the same method. Most of those were relaxed by a learned potential and then loosely by DFT, which in a few left the potential's cell as it was.", "The energies of the metals with a U, and of O₂, F₂ and Cl₂, each have a shift that is fitted to measured formation enthalpies.", "A label such as O1 counts that element's sites, in the structure's order.", "The formation energy is relative to α-Ga, V's fitted energy and O₂'s fitted energy.", "Its gap is called direct or indirect in the zone of the magnetic cell, which is twice as large as the crystal's primitive cell and folds its bands.", "In our tests on oxides, the gap in r²SCAN with a U missed measured ones by 0.5 eV on average, and was about as often too wide as too narrow.", "r²SCAN+U can choose the wrong magnetic order, or give one to a crystal that really has none."], "caution": "Some of these results are doubtful; see the notes after them.", "structure": {"cell": {"a": 3.088, "b": 12.163, "c": 5.375}, "sites": [["Ga", "4c", 0, 0.0618, 0.25], ["V", "4c", 0, 0.3102, 0.25], ["O", "4c", 0, 0.4791, 0.25], ["O", "8f", 0, 0.169, 0.0056]], "relaxed_in": "r²SCAN+U (U = 1 eV on V)", "before_relaxation": {"source": "a calculated one from the Alexandria database", "space_group": "Cmcm", "cell": {"a": 3.162, "b": 12.318, "c": 5.445}, "sites": [["Ga", "4c", 0, 0.0628, 0.25], ["V", "4c", 0, 0.3126, 0.25], ["O", "4c", 0, 0.4812, 0.25], ["O", "8f", 0, 0.1692, 0.0045]]}}, "values": {"formation_energy_eV_per_atom": -2.282, "energy_above_hull_meV_per_atom": 74, "band_gap_eV": 2.09, "gap_is_direct": false, "least_direct_gap_eV": 2.25, "density_g_per_cm3": 5.55, "volume_Å3_per_atom": 10.09, "magnetic_order": "antiferromagnetic", "kind_of_order_is_decided_in_this_method": true, "net_moment_μB_per_formula_unit": 0.0, "dimensions_of_bonding": 3, "is_polar": false, "nearest_neighbours_Å": {"Ga–O": 1.84, "V–O": 2.05}, "neighbours": {"Ga": "4 O (2 at 1.84 and 2 at 1.85 Å) [GaO₄ tetrahedron, angles 90 to 114°]", "V": "7 O (1 at 2.05, 4 at 2.08 and 2 at 2.16 Å)", "O1": "2 Ga at 1.84 Å (114° apart) and 1 V at 2.05 Å", "O2": "1 Ga at 1.85 Å and 3 V (2 at 2.08 and 1 at 2.16 Å)"}, "shortest_distances_of_other_pairs_Å": {"Ga–V": 3.02, "Ga–Ga": 3.08, "V–V": 3.09}, "lowest_mixture_of_other_formulas": [{"formula": "Ga2O3", "space_group": "C2/m", "share_of_atoms": 0.5, "formation_energy_eV_per_atom": -2.176, "structure_is_from": "the Materials Project"}, {"formula": "V2O3", "space_group": "C2/c", "share_of_atoms": 0.5, "formation_energy_eV_per_atom": -2.517, "structure_is_from": "the Materials Project"}], "energy_above_that_mixture_meV_per_atom": 64}, "notes_on_the_results": {"notes": ["Through its 4 O, Ga shares an edge with 1 V, and corners with 2 Ga (Ga–O–Ga 114°) and 6 V. Through its 7 O, V shares edges with 1 Ga and 6 V, and corners with 6 Ga.", "The crystal lies 74 meV per atom above another structure of this formula, one from our own calculations in space group C2/c. That structure has a formation energy of −2.356 eV per atom and 10.8 Å³ per atom, and is listed with 20 atoms in its primitive cell. On its own mesh of k-points, that structure's gap is 1.6 eV in r²SCAN+U (a full calculation may find another magnetic order, and a gap that differs by about 1 eV).", "Occupations of the d shells' natural orbitals, out of 1 for each spin, with U = 1 eV on V: V, majority 0.99, 0.98, 0.22, 0.21, 0.19 and minority 0.19, 0.18, 0.14, 0.07, 0.06.", "The electrons with a U may settle in several states, and this is the lowest that a search found in this cell."]}, "run_times": {"relaxation_and_ground_state": ["The learned potential PET-OMat, first guess at the structure, which DFT may not use (10 atoms): 11 s on 4 vCPUs (AMD EPYC).", "r²SCAN+U single point, 13 runs: from 8 s (10 atoms, 120 k-points, light settings) to 29 s (10 atoms, 360 k-points, spin-polarised) on 4 vCPUs, summing to 3.1 min.", "r²SCAN+U single point, 6 runs (20 atoms, spin-polarised): from 6 s (72 k-points, light settings) to 17 s (210 k-points) on 16 vCPUs (AMD EPYC), summing to 51 s.", "r²SCAN+U search for the lowest filling of the orbitals, 2 runs (spin-polarised, light settings): 9 s (10 atoms, 36 k-points) and 26 s (20 atoms, 18 k-points) on 4 vCPUs.", "r²SCAN+U relaxation, 2 runs (spin-polarised, 6 steps): 11 s (10 atoms, 120 k-points) and 20 s (20 atoms, 45 k-points) on 16 vCPUs (AMD EPYC).", "r²SCAN+U single point with band energies, 3 runs (20 atoms, 210 k-points, spin-polarised): from 25 s (bands at 51 k-points) to 39 s (bands at 237 k-points) on 16 vCPUs (AMD EPYC), summing to 90 s.", "Together these used 61 vCPU-minutes."]}}